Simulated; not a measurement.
{"formula": "KClO3", "space_group": "P2_1/m", "property": "lattice thermal conductivity", "of": {"temperature_K": 300}, "method": {"name": "the phonons' Boltzmann equation with three-phonon, four-phonon and isotope scattering, and wave-like tunnelling between branches, on forces from r²SCAN", "program": "The DFT code, phono3py 4.13 and FourPhonon 1.3, with our own scripts for the force constants", "known_error": "In our tests near 300 K, some in PBEsol, crystals that were too anharmonic for this method or had imaginary modes came out at 0.3 to 4 times the measured value."}, "notes": ["An element's sites are numbered in the order in which the structure lists them.", "Wavevectors q are in the reciprocal axes of the conventional cell.", "The remaining notes are on the crystal's structure and ground state.", "The gap in r²SCAN is typically 20 to 30% too narrow, by our tests."], "caution": "Some of these results are doubtful; see the notes after them.", "values": {"conductivity_W_per_m_K": null}, "structure": {"cell": {"a": 4.657, "b": 5.57, "c": 6.904, "beta": 107.95}, "sites": [["K", "2e", 0.1481, 0.25, 0.2896], ["Cl", "2e", 0.4469, 0.25, 0.8259], ["O", "2e", 0.7829, 0.25, 0.8808], ["O", "4f", 0.3385, 0.0351, 0.6949]], "relaxed_in": "r²SCAN", "starting_structure": "a measured one from the Crystallography Open Database"}, "ground_state": {"method": "r²SCAN", "program": "dft", "energy_above_hull_meV_per_atom": 105, "magnetic_order": "none"}, "notes_on_the_results": {"notes": ["The conductivity isn't settled, since the calculation gives its phonons a mean width of 41.5% of their frequencies, counting none as over 100%, which is too wide for the method, whose limit is 8%. That width may be the method's error, since the crystal has stiff bonds, with phonons up to 1040 cm⁻¹, and where such bonds swing, as in a molecular ion, this method can overstate four-phonon scattering. Without four-phonon scattering, whose calculated rates are unsure once they are so high, the mean width would be 6.9%. The fitted force constants give no imaginary phonon.", "The solution itself came to 0.70 W/(m K), as a mean over directions. That and the figures below may be far off, and count as no values. In our tests, crystals that were too anharmonic mostly came out at 0.4 to 0.9 times their measured conductivities, but CuI at 4 times. The force constants were fitted to the forces in 142 randomly displaced supercells, with Born charges found by perturbation theory with r²SCAN.", "By direction, the solution came to 0.73 W/(m K) along a, 0.80 along b and 0.48 along c, and its principal values are 0.44, 0.80 and 0.87. The lowest lies 17° from c.", "The heat capacity is 1.82 MJ/(m³ K). In displacements as large as classical thermal motion's, the cubic forces are 17% of the harmonic ones. The strongest bonds set that figure, which says little of a loosely held atom. Over all the modes, most of which carry little heat, the phonons' widths are on average 41.5% of their frequencies, and would be 6.9% without four-phonon scattering. Four-phonon collisions make 51% of the scattering of those that carry the heat.", "Half of the heat is carried by phonons below 30 cm⁻¹, and nine tenths below 115, in a spectrum that reaches 1040 and whose widest gap runs from 619 to 945. Half is carried by free paths of over 5.5 nm, in modes that hold 0.42% of the heat capacity. Half is carried by phonons that are faster than 2.1 km/s, and half by those that live longer than 2.1 ps. These medians follow whichever modes still carry the heat, so more scattering can raise them.", "By frequency, in steps of 20 cm⁻¹ from zero, the shares of the heat are 20, 46, 12, 7, 3, 2, 2, 2 and 2%, with 3% above 180. By branch, counted from the lowest at each wavevector, the first 6 carry 29, 26, 24, 3, 2 and 2%, and the other 24 together 13%.", "These are the 8 modes with the largest shares of the heat on this mesh of 1,287 wavevectors, each with its number of equivalent wavevectors, its frequency, speed and lifetime, and their joint share: branch 3 at q = (1/13, 0, 0), ×2, 24 cm⁻¹, 4.1 km/s, 10.0 ps, 5.6%; branch 3 at q = (1/13, 0, −1/9), ×2, 23 cm⁻¹, 3.6 km/s, 7.8 ps, 3.3%; branch 3 at q = (0, 0, 1/9), ×2, 22 cm⁻¹, 4.0 km/s, 5.9 ps, 2.9%; branch 2 at q = (0, 0, 1/9), ×2, 10 cm⁻¹, 1.9 km/s, 24 ps, 2.8%; branch 3 at q = (0, 1/11, 1/9), ×4, 27 cm⁻¹, 3.6 km/s, 3.4 ps, 2.4%; branch 1 at q = (1/13, 0, −1/9), ×2, 15 cm⁻¹, 2.5 km/s, 11 ps, 2.1%; branch 3 at q = (0, 1/11, 0), ×2, 22 cm⁻¹, 3.9 km/s, 4.1 ps, 2.0%; branch 3 at q = (1/13, 1/11, 0), ×4, 35 cm⁻¹, 4.2 km/s, 2.0 ps, 2.0%. The modes nearest Γ also stand for the longer waves that the mesh misses, so their shares, and those of the lowest frequencies, depend on the mesh. The four-phonon rates are sampled at random, so the lifetime and share of a mode that is scattered mostly that way can be far off.", "It would be 65% higher without four-phonon scattering, the same with one isotope of each element, and the same by relaxation times. Tunnelling between modes gives 70% of it, or 0.49 W/(m K), which is left out of the shares of the heat above. Our own correction for the longest sound waves, which phono3py's mesh samples poorly, gives 5% of the conductivity. In grains of 100 nm, whose walls scatter every phonon, it is 0.68 W/(m K), or 97% as much. That includes 0.49 W/(m K) of tunnelling, which was calculated again with the walls' scattering added to the modes' widths. Of the heat in those grains, tunnelling aside, half is carried below 33 cm⁻¹ and nine tenths below 124, and the lowest three branches carry 77%. With tunnelling, the conductivity within such a grain is 0.70 W/(m K) along a, 0.79 along b and 0.45 along c. Tunnelling isn't calculated again for the mean values without four-phonon scattering and with one isotope of each element, but is held at 0.49 W/(m K).", "By the fitted force constants, the lowest optical mode at Γ is 57 cm⁻¹, moving the atoms mostly along a, with 38% of its kinetic energy on O (20% on O2 and 18% on O1), 34% on Cl and 28% on K; and the lowest mode of the waves that double the cell, at q = (0, 0, 1/2), is 35 cm⁻¹, moving the atoms mostly along b, with 40% of its kinetic energy on O (23% on O2 and 16% on O1), 34% on Cl and 26% on K. Under 40 cm⁻¹ the fit can be off by tens of cm⁻¹, and can hide a weak instability. A mode can be low because its atoms are heavy, so these shares needn't show which atom is held most loosely.", "At 300 K its phonons are strongly damped. Heat then also shifts their frequencies, which is left out, and can change the value by a third or more. The widths and the four-phonon share may be too high, and the conductivity too low, since the crystal has stiff bonds, with phonons up to 1040 cm⁻¹, and where such bonds swing, as in a molecular ion, this method can overstate four-phonon scattering.", "A separate calculation of its harmonic spectrum, by frozen waves, found no imaginary mode at its own wavevectors."]}, "run_times": {"this_property": ["Drawing of randomly displaced supercells: 1 s on 4 vCPUs (AMD EPYC).", "r²SCAN single point, 124 runs: from 7 s (30 atoms, 2×2×2 k-mesh) to 25 s (50 atoms, 6 k-points) on 4 vCPUs (AMD EPYC), summing to 31 min.", "r²SCAN single point, 22 runs (50 atoms): from 8 s (2×2×2 k-mesh) to 13 s (8 k-points) on 16 vCPUs (AMD EPYC), summing to 3.6 min.", "r²SCAN DFPT permittivity and Born charges with their ground state (10 atoms, 60 k-points, further k-points of its own for the field's response): 9 s on 16 vCPUs (AMD EPYC).", "phono3py and FourPhonon, phonon Boltzmann transport with three-phonon scattering and randomly sampled four-phonon processes, after a fit of force constants to given forces (10 atoms, 1,287 three-phonon q-points): 4.6 min on 16 vCPUs (AMD EPYC).", "Together these used 4.3 vCPU-hours."]}}